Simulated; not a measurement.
{"formula": "Cs3Na2NpCl9", "space_group": "P-3m1", "property": "refractive index and optical absorption", "method": {"name": "r²SCAN+rVV10 by independent particles, moved to HSE06's gap, without excitons, local fields, phonons or spin–orbit coupling", "program": "dft", "known_error": "We have no test on magnets, and in our tests on 54 other crystals with direct gaps over 1.2 eV, it missed the refractive index measured below the gap by 3% on average."}, "notes": ["In a magnet one shift for all transitions is crude, and those within an ion's own shell, which colour many such crystals, are missing. With Np, spin–orbit coupling could lower the edge by anything from almost nothing to about 1.2 eV, and no value from this spectrum is corrected for that. If p, d or f levels of Np form a band edge, spin–orbit coupling mixes them, which can brighten a weak or forbidden transition, though not one that parity forbids. r²SCAN+rVV10 misplaces the f levels of Np, so the transitions from or to them are unreliable.", "Spin–orbit coupling, which is left out, splits a partly filled f shell, and may change the gap and this spectrum markedly.", "The onsets share the error of HSE06's gap. We have no test on such magnets, and in our tests on four magnetic dioxides of actinides HSE06 missed the measured gap by 0.3 eV on average.", "The remaining notes are on the crystal's structure and ground state.", "A partly filled 5f shell has several states in r²SCAN, and a calculation can end in one that is up to 0.1 eV per atom above the lowest, with another gap and another ranking of the magnetic orders.", "The ground state's moments on neptunium are the spins alone, without the orbital moments that spin–orbit coupling brings. The real moments on neptunium, and their order, may be quite different, or they may vanish.", "r²SCAN puts the filled 5f levels of neptunium too high and the empty ones too low, so the real gap may be much wider than r²SCAN's, as it was by 1.5 to 2 eV in our tests of three dioxides.", "r²SCAN+rVV10 can choose the wrong magnetic order, or give one to a crystal that really has none."], "caution": "The crystal's structure or ground state is in some doubt; see the notes after the results.", "structure": {"cell": {"a": 7.543, "c": 9.382}, "sites": [["Cs", "1a", 0, 0, 0], ["Cs", "2d", "1/3", "2/3", 0.285], ["Na", "2d", "1/3", "2/3", 0.8486], ["Np", "1b", 0, 0, 0.5], ["Cl", "3e", 0.5, 0, 0], ["Cl", "6i", 0.1636, 0.8364, 0.6579]], "relaxed_in": "r²SCAN+rVV10", "starting_structure": "a calculated one from the Alexandria database"}, "values": {"refractive_index_at_long_wavelengths": 1.69, "electronic_permittivity": 2.86, "refractive_index_at_589_nm": 1.73, "refractive_index_at_589_nm_by_polarisation": {"across c": 1.72, "along c": 1.74}, "birefringence_at_long_wavelengths": 0.011, "birefringence_at_589_nm": 0.016, "abbe_number": null, "onset_of_direct_absorption_at_1_per_μm_eV": 3.11, "onset_above_band_gap_eV": 0.53, "onset_of_direct_absorption_at_10_per_μm_eV": 4.36, "direct_absorption_at_589_nm_per_μm": 0, "efficiency_of_an_ideal_solar_cell_0.5_μm_thick_by_direct_absorption_percent": 3.8}, "ground_state": {"method": "r²SCAN+rVV10", "program": "dft", "energy_above_hull_meV_per_atom": 34, "magnetic_order": "ferromagnetic", "kind_of_order_is_decided_in_this_method": false}, "notes_on_the_results": {"notes": ["Every transition is moved up by 1.17 eV, which makes the least direct gap 2.63 eV, as in HSE06. The band gap in HSE06 is 2.58 eV, and without phonons nothing is absorbed between the two.", "The transition across r²SCAN+rVV10's least direct gap, at M, is forbidden or nearly so: its Kane energy 2|p|²/m is under 0.01 eV. No transition at that point up to 3.0 eV higher has a mean Kane energy of 1 eV.", "Direct absorption that is under 1 per μm, but can still matter in a thick piece, begins at the least direct gap of 2.63 eV.", "The polarisations' onsets lie close together: their spread, from where one reaches 1 per μm to where all do, is 0.03 eV.", "Up to 10 eV, the mean ε₂, smoothed by 0.1 eV, has 6 peaks, of which the lowest in energy and the most prominent are 0.32 at 3.4 eV, 0.74 at 4.4 eV, 2.2 at 6.2 eV and 2.5 at 8.6 eV.", "The mean index rises by 0.0315 from 656 to 486 nm, for an Abbe number of 23.1, which doesn't count, since the crystal absorbs at or near those wavelengths.", "Sunlight (AM1.5G) offers 5.3 mA/cm² above the band gap of 2.58 eV, of which a film 500 nm thick on a mirror, with no reflection at its front, absorbs 1.8 by direct transitions. With only the radiative loss of a perfect absorber with that gap, a film's efficiency would be 3.8%.", "The remaining notes are on the crystal's structure and ground state.", "The magnetic order is undecided, since the lowest states are too close to rank with confidence."]}, "run_times": {"this_property": ["HSE06 single point with band energies, 2 runs (15 atoms, 18 k-points, bands at 2 k-points, spin-polarised): 79 to 85 s each on 16 vCPUs (AMD EPYC).", "PBEsol+U single point, 2 runs (15 atoms, 9 k-points, spin-polarised): 13 to 17 s each on 4 vCPUs (Intel Xeon).", "PBEsol+U search for the lowest filling of the orbitals (15 atoms, 9 k-points, spin-polarised, light settings): 71 s on 4 vCPUs (Intel Xeon).", "r²SCAN+rVV10 single point with independent-particle optics, 2 runs (15 atoms, 144 k-points, spin-polarised): 51 s (1 k-point for the optics, 37 empty bands) and 14 min (93 empty bands, k·p interpolation between the k-points) on 16 vCPUs (Intel Xeon).", "Together these used 4.8 vCPU-hours."]}}